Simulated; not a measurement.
{"property": "capture of carriers at a defect's level", "host": "monoclinic HfO₂", "formula": "HfO2", "space_group": "P2_1/c", "defect": "Nb on a site of Hf", "symbol": "Nb_Hf", "level": "(0/-1)", "series": ["Capture at the levels of Nb_Hf in monoclinic HfO₂", "Capture at the (0/-1) level of Nb_Hf in monoclinic HfO₂, alone and with a neighbouring defect", "Capture at the (0/-1) level of defects on a site of Hf in monoclinic HfO₂", "Capture at the (0/-1) level of Nb on a cation's site, in several hosts"], "method": "Every value is calculated by DFT, and not measured, in our plane-wave PAW DFT code. Each is under its method's name: the screened hybrid HSE06; DD-r²SCAN, which is r²SCAN with a share of 1/ε∞ = 0.22 of unscreened exact exchange; the middle-range hybrid HISS; or plain r²SCAN, whose gap is too narrow. The cell has 144 sites, on r²SCAN's lattice, with one mean-value k-point and smooth cutoffs centred on 510 eV (HSE06 and HISS) and 540 eV (DD-r²SCAN and r²SCAN). Each charge's start came from a search of many sites, shapes and spins in r²SCAN and HSE06, on an earlier build. HSE06 relaxed those starts. To find two states that a downhill path joins, one charge's structure is then given the other charge and relaxed. Each method relaxed both states at those spins, and followed each along the line through the minima, with closed shells kept unpolarised. Lower electronic states were searched for at both minima's structures, and not at the other points. The points take a looser SCF tolerance than the default, which moved a test's energy by under 0.2 meV. Where the carrier leaves its orbital on the defect, the difference of the two curves is extended as a straight line. Levels have Kumagai and Oba's correction (Phys. Rev. B 89, 195205), and count from that method's own band edges. The ions beyond the cell are added, as a second vibration that a point charge displaces, to the relaxation energies, Huang–Rhys factors, light, barriers and cross-sections. Cross-sections follow Alkauskas, Yan and Van de Walle (Phys. Rev. B 90, 075202), on each method's anharmonic curves. All take HSE06's electron–phonon coupling with the bands within 26 meV of the edge, uncorrected for the cell's charge, and a point charge's Sommerfeld factor at HSE06's harmonic mean mass. That analysis is by our own code. There is no spin–orbit coupling, dispersion term, vibrational entropy or narrowing of the gap by vibrations.", "lab_check": {"result": "This kind missed most of the marks that were set before it was compared with measurements. Only its levels passed. The figures are HSE06's, mostly for Si, Ge and GaN, and no gate oxide or silicon nitride was checked.", "levels": "Passed in HSE06 and DD-r²SCAN, and missed in the other two. 55 of 57 were found, and missed by 0.13 eV on average (10% of the gap), and by up to 0.67. DD-r²SCAN's missed by 0.13, HISS's by 0.18 and r²SCAN's by 0.28. Differences within a host missed by 0.14 eV, which is 90% of their mean size, though those over 0.2 eV had the right sign in 93% of pairs. The only three in oxides (Ga₂O₃ and ZnO) were all about 0.4 eV too shallow (34 to 71% of their depth). HSE06's gaps of GaN and AlN are 8% too narrow, and the other hybrids' 5 to 16% too wide. Oxides' gaps may be further off.", "relaxation_energies": "Missed. 20 were too large by 0.17 eV on average (53% of the measured mean), as an offset and not a factor, and the other hybrids' were larger still. In GaN about 0.07 eV of that comes from how the measured ones are defined. Changes within a host were good to 28%, and those over 0.1 eV had the right sign in 96% of pairs. Ten phonon energies were 37% too low, largely as they leave out the ions beyond the cell.", "light": "Missed. All 16 energies were too low, by 0.45 eV on average (17%; DD-r²SCAN's missed by 12% and HISS's by 11%) and by up to 1.3 in ZnO, though changes over 0.2 eV within a host all had the right sign. Ten widths in GaN were within 11% on average, but their order was unreliable.", "cross_sections": "Missed badly. 30 of 44 got a value. The 16 that release under three times their relaxation energy were off by a median factor of 10, and by up to 10⁵. The other 14 were off by a median factor of about 6,000, and by up to 10¹⁰ or more, nearly all too low, as were all 7 at attractive centres.", "barriers": "Missed. The cross-sections' own had a value for only 11, which missed by 0.02 eV on average, or as much as their size. Of the 16 classical barriers on the curves, 8 were under 0.1 eV, and the rest were 0.12 to 2.3 eV. So a high barrier or a small cross-section here doesn't show that the real capture is slow."}, "known_error": "A random sample, of 69 levels of 25 defects, was repeated in HSE06 in a cell about twice as large, at one k-point. In gaps over 2 eV the levels moved by 0.3% of the gap on average, the relaxation energies by 1.5% of their mean and the barriers by 5% of theirs. In narrower gaps those were 1.3%, 7% and 27%, the last mostly in a few cases. Cross-sections typically moved under twofold, but at worst by over 10⁵ (in Ge). By the later, fuller set of those repeats, about one in nine distances between the minima, and one in seven Huang–Rhys factors, moved by 10% or more. Searching 26 crossings in all coordinates changed their barriers by about 20% of their mean, and lowered 5 by over 0.1 eV. In a small cell, VASP's HSE06 repeated 172 sums of the two relaxation energies to 0.3% of their mean in the wider gaps, and to 0.5% in the narrower. In one more it ended in another electronic state, and was 55% higher. A barrier that rests on an extended curve is rough. Searching 61 defects again, with three times the random moves, found a lower state at 7 of their 183 stable charges (4%).", "definitions": "Q is the mass-weighted distance along the straight line from the higher charge's minimum (x = 0) to the lower's (x = 1). A charge's relaxation energy is its energy at the other's structure above its own minimum. Its phonon energy is from the cell's curvature along Q about that minimum, and its Huang–Rhys factor counts the phonons in its relaxation. A barrier on the curves is the least classical energy at which the two states meet, with the carrier at its band's edge. Tunnelling or a crossing off the line can make a real activation energy far lower, and a repulsive centre's field adds to it. Marcus's is (released − λ)²/4λ, for the mean relaxation energy λ, where the two are within twofold. A capture is inverted if it releases more than the final charge's relaxation energy. Light's energies are vertical ones, between the level and that band's edge. They're given where they lie in the gap and both charges keep the carrier on the defect, and don't show that it glows. A width is at half height, for a Gaussian. It takes one vibration along the line for all those in the cell, and so is narrower than they would give wherever soft and stiff ones both take part. A cross-section is for direct capture by many phonons alone, into one final structure, and is the coefficient over √(3kT/m), with the density-of-states mass. It leaves out capture through excited or hydrogen-like states, other vibrations, Auger capture and light, so a real one can be far larger. The carrier is taken to be in its band, though many oxides trap holes by themselves. A host's atom between the sites, with an empty site beside it, has sometimes just swung aside by about 1 Å, with its bonds whole. A small v is a vacancy.", "notes_with_values_in_HSE06_unless_they_name_another_method": ["In this host HSE06 traps a hole with no defect, about 0.11 eV from its band's edge. So a defect binds one only by as much as its level is deeper than that."], "band_gap_eV": {"HSE06": 5.72, "DD-r²SCAN": 6.58, "HISS": 6.58, "r²SCAN": 4.59}, "level_above_valence_band_eV": {"HSE06": 4.53, "DD-r²SCAN": 4.87, "HISS": 5.04, "r²SCAN": 3.76}, "distance_between_the_minima_u½Å": {"HSE06": 1.49, "DD-r²SCAN": 1.49, "HISS": 1.47, "r²SCAN": 1.43}, "longest_move_of_an_atom_Å": {"HSE06": 0.11, "DD-r²SCAN": 0.11, "HISS": 0.11, "r²SCAN": 0.1}, "part_of_each_relaxation_energy_from_ions_beyond_the_cell_eV": 0.28, "states": [{"charge": 0, "net_spin_μB": 1, "structure_in_HSE06": "One Nb lies on a 7-fold site of Hf, with 7 O at 2.00 to 2.25 Å.", "relaxation_energy_eV": {"HSE06": 0.92, "DD-r²SCAN": 0.96, "HISS": 1.01, "r²SCAN": 0.83}, "phonon_energy_meV": {"HSE06": 50, "DD-r²SCAN": 52, "HISS": 55, "r²SCAN": 48}, "Huang_Rhys_factor": {"HSE06": 16.0, "DD-r²SCAN": 17.0, "HISS": 17.0, "r²SCAN": 15.0}}, {"charge": -1, "net_spin_μB": 2, "structure_in_HSE06": "One Nb lies on a 7-fold site of Hf, with 7 O at 2.10 to 2.27 Å.", "relaxation_energy_eV": {"HSE06": 0.9, "DD-r²SCAN": 0.96, "HISS": 1.01, "r²SCAN": 0.77}, "phonon_energy_meV": {"HSE06": 48, "DD-r²SCAN": 50, "HISS": 53, "r²SCAN": 46}, "Huang_Rhys_factor": {"HSE06": 16.0, "DD-r²SCAN": 17.0, "HISS": 17.0, "r²SCAN": 14.0}}], "electron_capture": {"reaction": "Nb_Hf(0) + e⁻ → Nb_Hf(-1)", "centre": "neutral", "energy_released_eV": {"HSE06": 1.19, "DD-r²SCAN": 1.71, "HISS": 1.54, "r²SCAN": 0.83}, "barrier_rests_on_an_extended_curve_in": "r²SCAN", "barrier_on_the_curves_eV": {"HSE06": 0.03, "HISS": 0.07, "r²SCAN": 0.0}, "Marcus's_barrier_eV": {"HSE06": 0.02, "DD-r²SCAN": 0.15, "HISS": 0.07, "r²SCAN": 0.0}, "emitted_light_eV": {"HSE06": 0.29, "DD-r²SCAN": 0.76, "HISS": 0.53, "r²SCAN": 0.06}, "its_width_at_0_K_eV": {"DD-r²SCAN": 0.56}, "absorbed_light_that_frees_the_carrier_eV": {"HSE06": 2.11, "DD-r²SCAN": 2.68, "HISS": 2.55, "r²SCAN": 1.66}, "direct_multiphonon_cross_section_at_300_K_cm²": {"HSE06": 1.5e-15, "DD-r²SCAN": 9.1e-17, "HISS": 5.2e-16, "r²SCAN": 2.6e-15}, "its_range_among_the_hybrids_in_decades": 1.2, "in_HSE06": {"coupling_eV_per_u½Å": 0.02, "coupling_taken_at": "Nb_Hf(-1)", "Sommerfeld_factor_at_300_K": 1.0, "coefficient_at_300_K_cm³_per_s": 1.4e-08, "cross_section_cm²": {"150 K": 2e-15, "450 K": 1.3e-15}, "its_activation_energy_near_300_K_eV": -0.01}}, "hole_capture": {"reaction": "Nb_Hf(-1) + h⁺ → Nb_Hf(0)", "centre": "attractive", "energy_released_eV": {"HSE06": 4.53, "DD-r²SCAN": 4.87, "HISS": 5.04, "r²SCAN": 3.76}, "barrier_rests_on_an_extended_curve_in": "HSE06, DD-r²SCAN, HISS and r²SCAN", "barrier_on_the_curves_eV": {"HSE06": "over 2.5", "DD-r²SCAN": "over 2.5", "HISS": "over 2.5", "r²SCAN": "over 2.5"}, "Marcus's_barrier_eV": {"HSE06": "over 2.5", "DD-r²SCAN": "over 2.5", "HISS": "over 2.5", "r²SCAN": "over 2.5"}, "emitted_light_eV": {"HSE06": 3.61, "DD-r²SCAN": 3.9, "HISS": 4.03, "r²SCAN": 2.93}, "its_width_at_0_K_eV": {"HSE06": 0.55, "DD-r²SCAN": 0.56, "HISS": 0.58, "r²SCAN": 0.52}, "absorbed_light_that_frees_the_carrier_eV": {"HSE06": 5.43, "DD-r²SCAN": 5.82, "HISS": 6.05, "r²SCAN": 4.52}, "doubts_on_the_cross_section": "In HSE06 the capture releases over three times its relaxation energy, where one vibration gives far too little, and other routes usually take over. An attractive centre often captures much faster through its hydrogen-like states.", "direct_multiphonon_cross_section_at_300_K_cm²": {"HSE06": "under 1e-24", "DD-r²SCAN": "under 1e-24", "HISS": "under 1e-24", "r²SCAN": "under 1e-24"}, "in_HSE06": {"coupling_eV_per_u½Å": 0.03, "coupling_taken_at": "Nb_Hf(0)", "Sommerfeld_factor_at_300_K": 15.0}}, "agreement_between_methods": {"the_level_lies": {"in the gap's upper half": "HSE06, DD-r²SCAN, HISS and r²SCAN"}, "the_lower_barrier_on_the_curves_is": {"the electron's": "HSE06, DD-r²SCAN, HISS and r²SCAN"}, "the_electron's_capture_is": {"inverted": "HSE06, DD-r²SCAN, HISS and r²SCAN"}, "the_hole's_capture_is": {"inverted": "HSE06, DD-r²SCAN, HISS and r²SCAN"}, "range_of_λ_among_the_hybrids_as_percent_of_its_mean": 11}, "atoms_in_HSE06": {"orbital_that_takes_the_carrier": "By Löwdin's projections at x = 0.5 and one k-point, which can make like atoms differ, it has 74% on Nb1 (mostly d), and 1% on the half of the atoms that is furthest from the defect.", "bonds_and_near_distances_that_change_most_Å_from_0_to_-1": ["O1–Nb1 1.997 → 2.124", "O1–Hf2 2.078 → 1.996", "O4–Nb1 2.139 → 2.218", "O2–Nb1 2.036 → 2.102", "Hf1–O1 2.136 → 2.072", "O3–Nb1 2.070 → 2.133"], "columns": "atom | place at x = 0, in Å from the defect's middle | move to x = 1, in Å | moments at x = 0 and 1, in μB | Bader charges likewise", "nearest_atoms": ["Nb1 | 0.00 0.00 0.00 | 0.05 -0.03 -0.01 | 0.77 1.49 | 2.56 2.13", "O1 | -1.14 1.46 0.74 | -0.04 0.06 0.02 | 0.02 0.05 | -1.32 -1.34", "O2 | -1.66 -1.14 -0.27 | -0.06 0.01 0.00 | 0.03 0.03 | -1.33 -1.34", "O3 | -0.71 0.61 -1.84 | -0.03 0.04 -0.03 | 0.01 0.03 | -1.33 -1.34", "O4 | 1.57 1.09 -0.97 | 0.09 0.03 -0.06 | 0.02 0.04 | -1.38 -1.40", "O5 | 0.62 -1.50 1.42 | 0.05 -0.05 0.06 | 0.03 0.04 | -1.39 -1.40", "O6 | 1.13 1.01 1.64 | 0.05 0.02 0.02 | 0.01 0.03 | -1.39 -1.40", "O7 | 1.09 -1.57 -1.19 | 0.04 -0.04 -0.01 | 0.01 0.03 | -1.39 -1.40", "Hf1 | -0.42 2.13 2.63 | -0.02 -0.02 -0.03 | 0.01 0.02 | 2.77 2.76", "Hf2 | -2.88 2.56 0.45 | 0.02 -0.01 0.01 | 0.01 0.02 | 2.77 2.75"]}, "curves_in_HSE06": {"columns": "x | Q in u½Å | the cell's energy in eV above its own minimum, of Nb_Hf(0) | of Nb_Hf(-1). Brackets mark a point that the curve leaves out, as one charge's electrons are changing their state there or before it, and a dash one that wasn't obtained.", "points": ["-1.89 | -2.81 | 2.591 | –", "-1.40 | -2.09 | 1.407 | –", "-0.93 | -1.39 | 0.609 | (1.913)", "-0.46 | -0.69 | 0.146 | 1.281", "0.00 | 0.00 | 0.000 | 0.615", "0.25 | 0.37 | 0.041 | 0.347", "0.50 | 0.74 | 0.163 | 0.155", "0.75 | 1.12 | 0.363 | 0.039", "1.00 | 1.49 | 0.637 | 0.000", "1.48 | 2.20 | 1.355 | 0.139", "1.99 | 2.96 | (2.397) | 0.597", "2.52 | 3.75 | – | 1.397", "3.08 | 4.58 | – | 2.597"]}, "host_crystal": {"primitive_cell_Å": ["5.1136 0.0000 -0.0068", "0.0000 5.1816 0.0000", "-0.8647 0.0000 5.2237"], "supercell_matrix": [[-1, 2, -1], [1, 2, 1], [2, -1, -1]], "nearest_image_Å": 12.4, "means_over_directions_in_r²SCAN": {"optical_permittivity": 4.55, "static_permittivity": 17.6, "mean_longitudinal_optical_phonon_meV": 83}, "masses_of_one_band_and_valley_in_HSE06": {"electron": {"density_of_states": 1.6, "harmonic_mean": 1.3}, "hole": {"density_of_states": 3.1, "harmonic_mean": 2.7}}}, "run_times": ["HSE06 relaxation and search for lower electronic states in our DFT code, 2 runs (144 atoms): 41 to 56 s each on one H100.", "HSE06 relaxation and search for lower electronic states in our DFT code (144 atoms): 710 s on 32 vCPUs (AMD EPYC 9755).", "HSE06 in our DFT code: both charges' relaxations, the points of both curves, and the searches for lower electronic states (144 atoms): 328 s on one H100.", "HSE06 relaxation of the perfect supercell, and band edges in the primitive cell, in our DFT code (144 atoms): 19 s on one H200.", "HSE06 electron–phonon couplings with the band edges in our DFT code (144 atoms): 250 s on one H100.", "DD-r²SCAN in our DFT code: both charges' relaxations, the points of both curves, and the searches for lower electronic states (144 atoms): 394 s on one H100.", "DD-r²SCAN relaxation of the perfect supercell, and band edges in the primitive cell, in our DFT code (144 atoms): 17 s on one H200.", "HISS in our DFT code: both charges' relaxations, the points of both curves, and the searches for lower electronic states (144 atoms): 412 s on one H100.", "HISS relaxation of the perfect supercell, and band edges in the primitive cell, in our DFT code (144 atoms): 49 s on one H200.", "r²SCAN in our DFT code: both charges' relaxations, the points of both curves, and the searches for lower electronic states (144 atoms): 1,209 s on 32 vCPUs (Intel Xeon).", "r²SCAN relaxation of the perfect supercell, and band edges in the primitive cell, in our DFT code (144 atoms): 20 s on 32 vCPUs (AMD EPYC)."]}